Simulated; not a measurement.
{"formula": "ScI2Cl", "space_group": "C2/m", "property": "refractive index and optical absorption", "method": {"name": "r²SCAN+rVV10 by independent particles, moved to HSE06's gap, without excitons, local fields, phonons or spin–orbit coupling", "program": "dft", "known_error": "In our tests on 54 crystals with direct gaps over 1.2 eV, it missed the refractive index measured below the gap by 3% on average, while Abbe numbers were about a quarter too high, and absorption near the edge was often only half the measured."}, "notes": ["Local fields would lower the index and the absorption most for light polarised perpendicular to its layers. In our tests on four layered semiconductors, that index less the one within the layers was 0.2 to 0.6 too high, so a large birefringence may be half the real one, and a small one many times too small or of the wrong sign. If p, d or f levels of I form a band edge, spin–orbit coupling mixes them, which can brighten a weak or forbidden transition, though not one that parity forbids, and can shrink the spread between polarisations.", "The onsets share the error of HSE06's gap. In our tests on 150 semiconductors to which it gave 1 to 4 eV, HSE06 missed the measured gap by 0.3 eV on average, and was up to about 1 eV too narrow in ionic ones.", "Coordinates of k are in the reciprocal axes of the conventional cell.", "The remaining notes are on the crystal's structure and ground state.", "The gap of a halide in r²SCAN+rVV10 is typically 25 to 35% too narrow, by our tests.", "With spin–orbit coupling a gap in r²SCAN+rVV10 is usually too narrow, so it needn't be nearer the real one than the gap without."], "caution": "Some of these results are doubtful; see the notes after them.", "values": {"refractive_index_at_long_wavelengths": 2.09, "electronic_permittivity": 4.35, "refractive_index_at_589_nm": 2.2, "refractive_index_at_589_nm_by_polarisation": {"at 41° from c": 2.13, "along b": 2.16, "at 23° from a": 2.32}, "birefringence_at_long_wavelengths": 0.144, "birefringence_at_589_nm": 0.192, "abbe_number": 11, "onset_of_direct_absorption_at_1_per_μm_eV": 3.18, "onset_above_band_gap_eV": 0.11, "onset_of_direct_absorption_at_10_per_μm_eV": 3.49, "direct_absorption_at_589_nm_per_μm": 0, "efficiency_of_an_ideal_solar_cell_0.5_μm_thick_by_direct_absorption_percent": 2.8}, "structure": {"cell": {"a": 7.13, "b": 11.706, "c": 7.163, "beta": 108.24}, "sites": [["Sc", "4g", 0, 0.1588, 0], ["I", "8j", 0.2488, 0.1716, 0.7532], ["Cl", "4i", 0.1934, 0, 0.2057]], "relaxed_in": "r²SCAN+rVV10", "starting_structure": "a calculated one, made by putting other elements into a structure from the Materials Project or the Crystallography Open Database and relaxing it with the learned potential PET-OMat"}, "ground_state": {"method": "r²SCAN+rVV10", "program": "dft", "energy_above_hull_meV_per_atom": 21, "magnetic_order": "none"}, "notes_on_the_results": {"notes": ["Every transition is moved up by 0.78 eV, which makes the least direct gap 3.07 eV, as in HSE06. That is also its band gap.", "The transition across r²SCAN+rVV10's least direct gap, at the zone-boundary point k = (0, 1, 0), is forbidden or nearly so: its Kane energy 2|p|²/m is under 0.01 eV. The first transition at that point whose mean Kane energy is 1 eV or more lies 0.93 eV higher.", "Some polarisation reaches 1 per μm at 3.15 eV, and at 3.48 eV all of them do, a spread of 0.33 eV. The first polarisation lies at 25° from a and the last along b, 90° apart.", "Up to 10 eV, the mean ε₂, smoothed by 0.1 eV, has peaks of 4.9 at 4.0 eV, 4.8 at 5.3 eV, 4.6 at 6.1 eV and 5.0 at 8.8 eV.", "Sunlight (AM1.5G) offers 1.5 mA/cm² above the band gap of 3.07 eV, of which a film 500 nm thick on a mirror, with no reflection at its front, absorbs 1.1. With only the radiative loss of a perfect absorber with that gap, a film's efficiency would be 2.8%.", "Spin–orbit coupling, which is left out, narrows the least direct gap by 0.15 eV, and may move the onsets by as much."]}, "run_times": {"this_property": ["HSE06 single point with band energies (8 atoms, 36 k-points, bands at 4 k-points): 16 s on 16 vCPUs (AMD EPYC).", "r²SCAN+rVV10 single point with independent-particle optics (8 atoms, 63 k-points, 111 bands, k·p interpolation between the k-points): 76 s on 4 vCPUs (Intel Xeon).", "r²SCAN+rVV10 single point with independent-particle optics (8 atoms, 63 k-points, 1 k-point for the optics, 27 empty bands): 30 s on 4 vCPUs (AMD EPYC).", "Together these used 11 vCPU-minutes."]}}